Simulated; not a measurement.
{"formula": "Cu2InGaTe2Se2", "space_group": "C2", "property": "orbital make-up of the electronic states", "method": {"name": "r²SCAN+rVV10, with Löwdin's projections of the states", "program": "our DFT code", "known_error": "In our tests on 61 crystals, our DFT code and VASP agreed within 0.05 eV on a centre and 1 point on a share nine times in ten, but another choice of orbitals often changes a share by 10 to 60% of itself, and typically moves a centre by 0.1 eV, or by 0.3 for an early metal's d and 0.7 for a metal's p."}, "notes": ["Our DFT code projects the states on free atoms' orbitals, made orthogonal by Löwdin's method, and our own script averages over energy, so counts and shares are approximate.", "A shell's centre is the mean energy of the middle 80% of its filled states, over all its element's atoms, and its marks are the means around their 10% and 90% points. Its count includes its share of the bonds, so a formally empty shell has one too.", "The shares of the highest filled and the lowest empty state are means over any states that are degenerate with them. Those within 0.3 eV can differ, since a flatter band nearby can outweigh that state.", "The rest of the states lies in shells that aren't named, such as most elements' outer s, or in no orbital, as between the atoms. Most metals' empty p shells aren't projected on, so their neighbours' counts and shares take in part of that weight.", "These states are calculated without spin–orbit coupling, which would split In 5p, Se 4p and Te 5p, and could mix or swap the make-up of the band edges.", "The remaining notes are on the crystal's structure and ground state.", "The ground state's two gaps alone don't show whether spin–orbit coupling has inverted the bands.", "r²SCAN+rVV10 puts Cu's and Ag's filled d levels too high, so such a compound's gap is typically 0.6 to 1.1 eV too narrow, and can close.", "With spin–orbit coupling a gap in r²SCAN+rVV10 is usually too narrow, unless the bands are inverted, so it needn't be nearer the real one than the gap without."], "caution": "Some of these results are doubtful; see the notes after them.", "structure": {"cell": {"a": 8.336, "b": 11.744, "c": 5.893, "beta": 134.89}, "sites": [["Cu", "2a", 0, 0, 0], ["Cu", "2b", 0, 0.2748, 0.5], ["In", "2a", 0, 0.5055, 0], ["Ga", "2b", 0, 0.769, 0.5], ["Te", "4c", 0.2236, 0.1433, 0.9858], ["Se", "4c", 0.2354, 0.8826, 0.4725]], "relaxed_in": "r²SCAN+rVV10", "starting_structure": "a calculated one from the Materials Project"}, "values": {"filled_shells": {"Cu 3d": {"electrons_per_atom": 9.8, "centre_eV": -2.13, "lower_mark_eV": -3.6, "upper_mark_eV": -1.0}, "In 5s": {"electrons_per_atom": 1.1, "centre_eV": -6.56, "lower_mark_eV": -12.0, "upper_mark_eV": -2.9}, "In 5p": {"electrons_per_atom": 1.6, "centre_eV": null, "lower_mark_eV": null, "upper_mark_eV": -1.5}, "Ga 4s": {"electrons_per_atom": 1.1, "centre_eV": -7.58, "lower_mark_eV": -13.2, "upper_mark_eV": -3.7}, "Ga 4p": {"electrons_per_atom": 1.8, "centre_eV": null, "lower_mark_eV": null, "upper_mark_eV": -1.8}, "Te 5s": {"electrons_per_atom": 1.7, "centre_eV": -11.75, "lower_mark_eV": -12.4, "upper_mark_eV": -7.5}, "Te 5p": {"electrons_per_atom": 4.4, "centre_eV": -3.29, "lower_mark_eV": -5.9, "upper_mark_eV": -0.8}, "Se 4p": {"electrons_per_atom": 4.6, "centre_eV": -3.85, "lower_mark_eV": -6.2, "upper_mark_eV": -1.2}}, "shares_within_0.3_eV_of_the_valence_band_top_percent": {"Cu 3d": 36, "Te 5p": 35, "Se 4p": 23, "In 5p": 1, "Ga 4p": 1, "Te 5s": 1, "the rest": 3}, "shares_within_0.3_eV_of_the_conduction_band_bottom_percent": {"Se 4p": 15, "In 5s": 15, "Ga 4s": 11, "Te 5p": 10, "Te 5s": 6, "Cu 3d": 5, "In 5p": 4, "Ga 4p": 3, "the rest": 32}, "shares_of_the_highest_filled_state_percent": {"Te 5p": 40, "Cu 3d": 33, "Se 4p": 22, "Te 5s": 1, "Ga 4p": 1, "the rest": 3}, "shares_of_the_lowest_empty_state_percent": {"In 5s": 17, "Ga 4s": 13, "Se 4p": 10, "Te 5s": 9, "Te 5p": 5, "Ga 4p": 3, "In 5p": 3, "Cu 3d": 2, "the rest": 39}}, "ground_state": {"method": "r²SCAN+rVV10", "program": "our DFT code", "energy_above_hull_meV_per_atom": 34, "magnetic_order": "none"}, "notes_on_the_results": {"notes": ["Part of In 5p lies far down, among the s bands, which pull its lower mark down to −13.2 eV, and can pull its centre too, which comes out at −5.41 eV, so neither is given as a value.", "Part of Ga 4p lies far down, among the s bands, which pull its lower mark down to −13.2 eV, and can pull its centre too, which comes out at −5.75 eV, so neither is given as a value.", "Energies are from the valence-band top, and states are counted down to −12 eV, or −17 for In 5s, In 5p, Ga 4s, Ga 4p, Te 5s, Te 5p and Se 4p. A shell may have gaps between its marks, so its centre is a mean and needn't be a level. Weight in a distant band can pull a mark far out, and the centre too.", "At the conduction-band bottom the band is so light that few k-points lie near it, so the shares within 0.3 eV of it may be off by 10 points."]}, "run_times": {"this_property": ["Our DFT code, r²SCAN+rVV10 single point with density of states (8 atoms, 6×6×6 k-mesh, 11×11×11 k-mesh for the density of states): 68 s on 16 vCPUs (AMD EPYC)."]}}